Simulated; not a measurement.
{"formula": "MoSe2", "space_group": "R3m", "property": "refractive index and optical absorption", "method": {"name": "r²SCAN+rVV10 by independent particles, moved to HSE06's gap, without excitons, local fields, phonons or spin–orbit coupling", "program": "dft", "known_error": "In our tests on 54 crystals with direct gaps over 1.2 eV, it missed the refractive index measured below the gap by 3% on average, while Abbe numbers were about a quarter too high, and absorption near the edge was often only half the measured."}, "notes": ["Local fields would lower the index and the absorption most for light polarised perpendicular to its layers. In our tests on four layered semiconductors, that index less the one within the layers was 0.2 to 0.6 too high, so a large birefringence may be half the real one, and a small one many times too small or of the wrong sign.", "The onsets share the error of HSE06's gap. In our tests on 150 semiconductors to which it gave 1 to 4 eV, HSE06 missed the measured gap by 0.3 eV on average, and was up to about 1 eV too narrow in ionic ones.", "Coordinates of k are in the reciprocal axes of the conventional cell."], "caution": "Some of these results are doubtful; see the notes after them.", "values": {"refractive_index_at_long_wavelengths": 3.6, "electronic_permittivity": 13.0, "refractive_index_at_589_nm": 4.33, "refractive_index_at_589_nm_by_polarisation": {"across c": 4.74, "along c": 3.44}, "birefringence_at_long_wavelengths": 0.751, "birefringence_at_589_nm": 1.301, "abbe_number": null, "onset_of_direct_absorption_at_1_per_μm_eV": 1.89, "onset_above_band_gap_eV": 0.48, "onset_of_direct_absorption_at_10_per_μm_eV": 1.91, "direct_absorption_at_589_nm_per_μm": 14, "efficiency_of_an_ideal_solar_cell_0.5_μm_thick_by_direct_absorption_percent": 17.3}, "measured": ["Measured on MoSe2 (2H, P63/mmc): electronic permittivity 17.1 (in the basal plane, infrared reflectivity).", "Measured on MoSe2 (2H, P63/mmc): refractive index 4.8 (at 630 nm, Kramers-Kronig reflectivity).", "Measured on MoSe2 (layered, uniaxial, P63/mmc): refractive index 4.21 (at 1550 nm, in the basal plane, spectroscopic ellipsometry).", "Measured on MoSe2 (2H, P63/mmc): refractive index 4.83 (at 750 nm, Kramers-Kronig reflectivity).", "Measured on MoSe2 (2H, P63/mmc): refractive index 3.26 (at 400 nm, Kramers-Kronig reflectivity).", "Measured on MoSe2 (P63/mmc): refractive index 4.22.", "Measured on MoSe2 (layered, uniaxial, P63/mmc): size of the birefringence 1.44 (at 1550 nm, optically negative, spectroscopic ellipsometry)."], "structure": {"cell": {"a": 3.308, "c": 19.604}, "sites": [["Mo", "3a", 0, 0, 0], ["Se", "3a", 0, 0, 0.2489], ["Se", "3a", 0, 0, 0.4178]], "relaxed_in": "r²SCAN+rVV10", "starting_structure": "a calculated one from the Open Quantum Materials Database"}, "ground_state": {"method": "r²SCAN+rVV10", "program": "dft", "energy_above_hull_meV_per_atom": 0, "magnetic_order": "none"}, "notes_on_the_results": {"notes": ["Every transition is moved up by 0.34 eV, which makes the least direct gap 1.89 eV, as in HSE06. The band gap in HSE06 is 1.41 eV, and without phonons nothing is absorbed between the two.", "The transition across r²SCAN+rVV10's least direct gap, at a point near k = (0.33, 0.33, 0.25), is allowed: its Kane energy 2|p|²/m is 2.1 eV, as a mean over polarisations (3.1 across c and 0.01 along c).", "Some polarisation reaches 1 per μm at 1.89 eV, and at 2.47 eV all of them do, a spread of 0.58 eV. By axis, it is first reached at 1.89 eV across c and 2.47 eV along c.", "Up to 9 eV, the mean ε₂, smoothed, has peaks of 21 at 3.2 eV and 16 at 5.2 eV.", "Light of 589 nm lies above the direct gap, so the index there is the real part of a complex one, which we haven't tested and which can change fast with the wavelength. The mean index doesn't rise from 656 nm to 486, where it is 4.84 and 4.70, so it has no Abbe number.", "Sunlight (AM1.5G) offers 32.5 mA/cm² above the band gap of 1.41 eV, of which a film 500 nm thick on a mirror, with no reflection at its front, absorbs 17.2. With only the radiative loss of a perfect absorber with that gap, a film's efficiency would be 17.3%. That counts only direct absorption. With so indirect a gap a real film also absorbs with a phonon's help, as silicon does, and could be far more efficient.", "The remaining notes are on the crystal's structure and ground state.", "At its size, the gap in r²SCAN+rVV10 is typically 20 to 40% too narrow, by our tests, and can be under half the real one."]}, "run_times": {"this_property": ["HSE06 single point with band energies (3 atoms, 256 k-points, bands at 4 k-points): 33 s on 16 vCPUs (AMD EPYC).", "r²SCAN+rVV10 single point with independent-particle optics, 2 runs (3 atoms, 338 k-points): 9 s (1 k-point for the optics, 11 empty bands) and 2.0 min (18 empty bands) on 4 vCPUs (AMD EPYC).", "Together these used 17 vCPU-minutes."]}}